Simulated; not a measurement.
{"formula": "Mg2Ga", "space_group": "P-62c", "property": "surface energy and work function", "of": {"face": "(0 0 0 1)", "terminations": ["Mg3Ga, with Ga at 1.48 Å beneath it as cut", "Ga, with 3 Mg at 0.24 Å beneath it as cut"]}, "method": {"name": "r²SCAN on a slab", "program": "dft", "known_error": "In our r²SCAN tests, work functions were 0.2 eV too low on average and up to 0.7 (37 faces of 16 crystals), and five elements' mean surface energies within 21% of measurement; compounds' are untested."}, "notes": ["The surface stress is rough: in our test on one face of a metal, it went from 0.8 to 1.9 N/m with the mesh and the thickness.", "The cut breaks 29.1 Mg–Mg (3.07 to 3.45 Å), 17.4 Mg–Ga (2.75 to 2.99 Å) and 1.9 Ga–Ga (2.96 Å) bonds per nm², for the two new faces together.", "The slab's two sides differ, so its energy and stress are their means, and any pair of numbers is in the order of the terminations.", "The slab is bare and stoichiometric. A learned potential (PET-OMat) chose its cut and starting positions, from which r²SCAN relaxed it, with its middle held. A reconstruction may have been missed, and no other thickness was tried."], "structure": {"cell": {"a": 7.718, "c": 6.869}, "sites": [["Mg", "6g", 0.2777, 0, 0], ["Mg", "6h", 0.0219, 0.6269, 0.25], ["Ga", "2b", 0, 0, 0.25], ["Ga", "4f", "1/3", "2/3", 0.5347]], "relaxed_in": "r²SCAN", "starting_structure": "a measured one from the Crystallography Open Database", "slab": {"atoms": 36, "thickness_A": 13.7, "surface_cell": {"a": 7.72, "b": 7.72, "gamma": 120.0}}}, "values": {"mean_surface_energy_J_per_m2": 0.79, "work_function_eV": [3.45, 3.44], "mean_tensile_surface_stress_averaged_over_directions_N_per_m": 0.1, "outer_atoms_move_out_from_slab_middle_A": [{"Mg": -0.18, "Ga": 0.04}, {"Ga": -0.73}]}, "ground_state": {"method": "r²SCAN", "program": "dft", "energy_above_hull_meV_per_atom": 0, "magnetic_order": "none"}, "notes_on_the_results": {"notes": ["Another cut of this face gives 0.83 J/m², as the mean of its two sides."]}, "run_times": {"this_property": ["The learned potential PET-OMat, first guess at the structure, which DFT may not use (18 atoms): 7 s on 4 vCPUs (Intel Xeon).", "The learned potential PET-OMat, screening and relaxations of candidate slabs, 5 runs: from 80 s (at most 112 atoms, 1 face) to 2.8 min (at most 112 atoms, 12 faces) on 16 vCPUs, summing to 8.7 min.", "r²SCAN relaxation in a fixed cell, 5 runs (cell with vacuum): from 24 s (36 atoms, 25 k-points, 4 steps) to 6.3 min (72 atoms, 15 k-points, 14 steps) on 16 vCPUs (AMD EPYC), summing to 13 min.", "r²SCAN single point, 7 runs: from 26 s (36 atoms, 49 k-points, cell with vacuum) to 4.6 min (108 atoms, 24 k-points, cell with vacuum) on 16 vCPUs (AMD EPYC), summing to 13 min.", "r²SCAN single point, 2 runs: 73 s (18 atoms, 560 k-points) and 3.0 min (36 atoms, 336 k-points) on 16 vCPUs (AMD EPYC).", "r²SCAN single point (18 atoms, 490 k-points): 33 s on 4 vCPUs (Intel Xeon 6975P-C).", "Together these used 10 vCPU-hours.", "These runs were for 5 cuts of its faces together."]}}